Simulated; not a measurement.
{"formula": "WSe2", "space_group": "P6_3/mmc", "property": "a dopant's or impurity's charge states, levels and formation energy", "of": {"defect": "interstitial As"}, "series": ["Guests between the atoms in WSe2 (P6_3/mmc)", "As between the atoms in different crystals"], "results": {"r²SCAN+rVV10": {"method": {"name": "r²SCAN+rVV10 supercell at one k-point, searched from several starting structures in PBEsol, corrected for its size, and set against HSE06's band edges, with the energies of the states that are stable or nearly so from a larger supercell of 114 atoms at four k-points", "program": "VASP 6.6.1 for the supercells and the alignment of the band edges, and our DFT code for the host's permittivities, gap in HSE06 and competing phases, with our own scripts for the search, the relaxations and the size correction", "known_error": "As it's run here, against 10 measured levels of interstitials (all in Si or Ge), this method was 0.08 eV off on average, or 7% of the gap (18% at worst), where guessing mid-gap is 27% off. Any that it didn't find in the gap (2) count as at its edge. That passed our mark. The tests of the method as it's run here weren't blind: the calculation, and our rules for which values count, were refined after results on those cases had been seen, though nothing was fitted to them. Formation energies were checked only for 8 interstitial 3d metals in Si, and were 0.43 eV (16%) from measured ones on average, and mostly too low.", "formation_energies": "They are VASP's, all raised by 0.02 eV, which is our DFT code's difference from it on single points at a charge of −1, each with its own elements. That is because VASP's PAW files here are lighter."}, "values": {"host_band_gap_in_HSE06_eV": 1.5, "stable_charges": [2, 0, -1], "further_charges_may_be_stable": true, "transition_levels": [{"charges": "+2/0", "above_valence_band_eV": 0.2, "below_conduction_band_eV": 1.3}, {"charges": "0/-1", "above_valence_band_eV": 0.38, "below_conduction_band_eV": 1.13}], "formation_energy_with_fermi_level_at_valence_band_top_eV": {"+3": 4.1, "+2": 3.96, "+1": 4.23, "0": 4.36, "-1": 4.74}, "formation_energy_with_fermi_level_in_mid_gap_eV": 3.99, "growth_for_these_energies": {"favours_the_defect": "most", "chemical_potentials_from_elements_at_0_K_eV": {"As": 0.0}, "in_equilibrium_with": ["elemental As"]}, "unpaired_electrons": {"+2": 1, "0": 1, "-1": 0}}, "bader_charges": {"method": "Bader's partition of r²SCAN+rVV10's density in our DFT code, on VASP's structures and spins, in units of e. They are usually much smaller than formal charges.", "by_the_cell's_charge": {"+2": {"guest": 0.59, "nearest_neighbours": [{"element": "Se", "count": 6, "mean_charge": -0.58, "in_the_perfect_crystal": -0.59}]}, "0": {"guest": -0.22, "nearest_neighbours": [{"element": "W", "count": 3, "mean_charge": 1.11, "in_the_perfect_crystal": 1.18}, {"element": "Se", "count": 1, "mean_charge": -0.23, "in_the_perfect_crystal": -0.59}]}, "−1": {"guest": -0.26, "nearest_neighbours": [{"element": "W", "count": 3, "mean_charge": 1.09, "in_the_perfect_crystal": 1.18}, {"element": "Se", "count": 1, "mean_charge": -0.4, "in_the_perfect_crystal": -0.59}]}}}, "second_code": {"method": "Our DFT code repeated the stable states in r²SCAN+rVV10 as single points on VASP's structures and spins, with its own PAW files and its own energies of the elements. It then searched each for a lower electronic state, with the spin free and the atoms held. The structures, the band edges, any change in a larger supercell and any hydrogen-like estimate are taken from the first calculation, so those aren't checked.", "levels_above_valence_band": {"(+2/0)": {"VASP_eV": 0.2, "dft_eV": 0.21, "difference_as_percent_of_the_gap": 0.5}, "(0/−1)": {"VASP_eV": 0.38, "dft_eV": 0.38, "difference_as_percent_of_the_gap": 0.1}}, "formation_energy_from_the_elements_in_mid_gap": {"VASP_eV": 3.97, "dft_eV": 3.99, "difference_as_percent": 0.5}, "search_by_charge": {"+2": "It found no state more than 0.05 eV lower.", "0": "It found no state more than 0.05 eV lower.", "−1": "It found no state more than 0.05 eV lower."}}}, "HSE06": {"method": {"name": "HSE06 supercell at one k-point, with the atoms relaxed from where r²SCAN+rVV10 left them after a search in PBEsol, and corrected for its size, with r²SCAN+rVV10's changes of energy in a larger supercell of 114 atoms at four k-points", "program": "Our DFT code, after the semilocal runs in VASP 6.6.1, with our own scripts for the search, the relaxations and the size correction", "known_error": "As it's run here, against 9 measured levels of interstitials (all in Si or Ge), this method was 0.13 eV off on average, or 12% of the gap (28% at worst), where guessing mid-gap is 26% off. Any that it didn't find in the gap (2) count as at its edge. That missed our pass mark, since it lacked over a fifth of the levels. It gave no value for 1 more. The tests of the method as it's run here weren't blind: the calculation, and our rules for which values count, were refined after results on those cases had been seen, though nothing was fitted to them."}, "values": {"host_band_gap_eV": 1.51, "stable_charges": [2, 0, -1], "transition_levels": [{"charges": "+2/0", "above_valence_band_eV": 0.01, "below_conduction_band_eV": 1.5, "doubt": "One of its states may have a widely spread carrier, so it is less sure"}, {"charges": "0/-1", "above_valence_band_eV": 0.5, "below_conduction_band_eV": 1.02, "doubt": "Its hole may be widely spread, which in so small a cell makes it too deep"}]}}, "DD-RSH-CAM": {"method": {"name": "DD-RSH-CAM supercell at one k-point, with the atoms relaxed from where r²SCAN+rVV10 left them after a search in PBEsol, and corrected for its size, with r²SCAN+rVV10's changes of energy in a larger supercell of 114 atoms at four k-points", "program": "Our DFT code, after the semilocal runs in VASP 6.6.1, with our own scripts for the search, the relaxations and the size correction", "known_error": "As it's run here, against 9 measured levels of interstitials (all in Si or Ge), this method was 0.23 eV off on average, or 20% of the gap (54% at worst), and mostly too high, where guessing mid-gap is 26% off. Any that it didn't find in the gap (2) count as at its edge. That missed our pass mark, since it lacked over a fifth of the levels. It gave no value for 1 more. The tests of the method as it's run here weren't blind: the calculation, and our rules for which values count, were refined after results on those cases had been seen, though nothing was fitted to them."}, "values": {"host_band_gap_eV": 1.51, "stable_charges": [2, 0, -1], "transition_levels": [{"charges": "+2/0", "above_valence_band_eV": 0.09, "below_conduction_band_eV": 1.42, "doubt": "One of its states may have a widely spread carrier, so it is less sure"}, {"charges": "0/-1", "above_valence_band_eV": 0.53, "below_conduction_band_eV": 0.98, "doubt": "Its hole may be widely spread, which in so small a cell makes it too deep"}]}}}, "agreement": "The functionals r²SCAN+rVV10, HSE06 and DD-RSH-CAM agree that this defect can turn positive (a donor level) or negative (an acceptor level), and that it is stable at a charge of +2, 0 and −1. A level counts here however deep it is, and needn't dope the crystal. Further charges may be stable in r²SCAN+rVV10. Of the levels that can be compared, (+2/0) differs most: r²SCAN+rVV10, HSE06 and DD-RSH-CAM put it 13%, 1% and 6% of the way up their gaps, and differ by 12% of the gap. These results aren't independent: the hybrids start from r²SCAN+rVV10's structures and spins, or from each other's, and try no other charge, and r²SCAN+rVV10 takes HSE06's band edges.", "formation_energy_from_the_elements_in_mid_gap": {"about": "The guest comes from its element at 0 K, and any atom that it replaces returns to its own, so no compound limits their chemical potentials. The Fermi level is in the middle of HSE06's gap, and each method has its own lowest charge there. The elements have r²SCAN's structures and magnetic orders in each method, but for weak moments and moves worth under 0.05 eV, and any change that r²SCAN found in a larger supercell is added in each. Unless it's noted otherwise, the r²SCAN and rev-vdW-DF2 values are VASP's, shifted by our DFT code's difference from it on single points in r²SCAN. The HSE06 value comes from the same code and supercells as its levels, with no dispersion forces. The rev-vdW-DF2 value comes from single points in VASP on r²SCAN's structures and spins, at each charge within 0.5 eV of the lowest in r²SCAN. HSE06's and rev-vdW-DF2's formation energies haven't been checked against measurements.", "r²SCAN+rVV10": {"program": "VASP, shifted towards our DFT code", "charge": -1, "energy_eV": 3.99}, "HSE06": {"program": "our DFT code", "charge": -1, "energy_eV": 4.0, "by_charge_with_fermi_level_at_valence_band_top_eV": {"+2": 4.24, "0": 4.26, "−1": 4.76}}, "rev-vdW-DF2": {"program": "VASP, shifted towards our DFT code", "charge": -1, "energy_eV": 3.9}, "agreement": {"on_the_sign": "they agree", "spread_eV": 0.1, "spread_as_percent_of_the_mean_size": 3}}, "explaining_quantities": {"about": "These are for the first supercell, and the charges that came out stable, except those whose energy is only an estimate. Each functional relaxes from the last one's structure, and stops once it's predicted to gain under 8 meV more (16 in r²SCAN, after its first step), so distances may be a few hundredths of an Å off its own minimum, or still the last one's. One k-point can split bonds that should be equal, by as much as 6% for a soft centre in a narrow gap, and so a splitting of that size doesn't show a real distortion. A guest's move off its site may be false too. Orbitals are Kohn–Sham ones at the supercell's one k-point, which misses the band edges, and count from that functional's own valence-band top with no correction for the cell's charge, so they aren't transition levels. The nearest atoms needn't all be bonded.", "host_band_edges_on_r²SCAN+rVV10's_structure_with_the_mean_potentials_aligned": {"r²SCAN+rVV10": {"valence_band_top_eV": 0.0, "conduction_band_bottom_eV": 1.12}, "HSE06": {"valence_band_top_eV": -0.2, "conduction_band_bottom_eV": 1.3}}, "host_static_permittivity_in_r²SCAN_principal_values": [6.3, 14.6, 14.6], "r²SCAN+rVV10": {"moments_and_shares": "within VASP's atomic spheres", "by_charge": {"+2": {"nearest_atoms_Å": {"Se": [2.58, 2.59, 2.62, 2.62, 2.65, 2.65]}, "largest_move_of_a_host_atom_Å": 0.18, "the_cell's_moment_μB": 1, "moment_on_the_guest_μB": 0.29, "highest_filled_orbital": {"eV": 0.13, "percent_on_the_guest": 28}, "lowest_empty_orbital": {"eV": 0.43, "percent_on_the_guest": 18}}, "0": {"nearest_atoms_Å": {"Se": [2.17], "W": [2.41, 2.41, 2.45]}, "largest_move_of_a_host_atom_Å": 1.43, "the_cell's_moment_μB": 1, "moment_on_the_guest_μB": 0.0, "highest_filled_orbital": {"eV": -0.14, "percent_on_the_guest": 1}, "lowest_empty_orbital": {"eV": 0.28, "percent_on_the_guest": 2}}, "-1": {"nearest_atoms_Å": {"Se": [2.18], "W": [2.41, 2.42, 2.47]}, "largest_move_of_a_host_atom_Å": 1.52, "the_cell's_moment_μB": 0, "highest_filled_orbital": {"eV": 0.21, "percent_on_the_guest": 2}, "lowest_empty_orbital": {"eV": 1.45, "percent_on_the_guest": 0}}}}, "HSE06": {"moments_and_shares": "Hirshfeld's and Voronoi's, in our DFT code", "by_charge": {"+2": {"nearest_atoms_Å": {"Se": [2.57, 2.57, 2.57, 2.57, 2.69, 2.7]}, "largest_move_of_a_host_atom_Å": 0.2, "the_cell's_moment_μB": 1, "moment_on_the_guest_μB": 0.43, "highest_filled_orbital": {"eV": -0.05, "percent_on_the_guest": 33}, "lowest_empty_orbital": {"eV": 0.79, "percent_on_the_guest": 22}}, "0": {"nearest_atoms_Å": {"Se": [2.17], "W": [2.41, 2.42, 2.45]}, "largest_move_of_a_host_atom_Å": 1.44, "the_cell's_moment_μB": 1, "moment_on_the_guest_μB": 0.04, "highest_filled_orbital": {"eV": -0.17, "percent_on_the_guest": 0}, "lowest_empty_orbital": {"eV": 0.61, "percent_on_the_guest": 4}}, "-1": {"nearest_atoms_Å": {"Se": [2.17], "W": [2.42, 2.42, 2.48]}, "largest_move_of_a_host_atom_Å": 1.5, "the_cell's_moment_μB": 0, "highest_filled_orbital": {"eV": 0.12, "percent_on_the_guest": 4}, "lowest_empty_orbital": {"eV": 1.88, "percent_on_the_guest": 0}}}}, "DD-RSH-CAM": {"moments_and_shares": "Hirshfeld's and Voronoi's, in our DFT code", "by_charge": {"+2": {"nearest_atoms_Å": {"Se": [2.58, 2.58, 2.59, 2.59, 2.68, 2.68]}, "largest_move_of_a_host_atom_Å": 0.18, "the_cell's_moment_μB": 1, "moment_on_the_guest_μB": 0.41, "highest_filled_orbital": {"eV": 0.07, "percent_on_the_guest": 33}, "lowest_empty_orbital": {"eV": 0.82, "percent_on_the_guest": 22}}, "0": {"nearest_atoms_Å": {"Se": [2.17], "W": [2.42, 2.42, 2.46]}, "largest_move_of_a_host_atom_Å": 1.45, "the_cell's_moment_μB": 1, "moment_on_the_guest_μB": 0.04, "highest_filled_orbital": {"eV": -0.15, "percent_on_the_guest": 0}, "lowest_empty_orbital": {"eV": 0.64, "percent_on_the_guest": 4}}, "-1": {"nearest_atoms_Å": {"Se": [2.18], "W": [2.42, 2.43, 2.48]}, "largest_move_of_a_host_atom_Å": 1.51, "the_cell's_moment_μB": 0, "highest_filled_orbital": {"eV": 0.16, "percent_on_the_guest": 4}, "lowest_empty_orbital": {"eV": 1.88, "percent_on_the_guest": 0}}}}}, "structure": {"host": {"relaxed_in": "r²SCAN+rVV10", "relaxed_by": "our DFT code", "cell": {"a": 3.3, "c": 13.151}, "sites": [["W", "2c", "1/3", "2/3", 0.25], ["Se", "4f", "1/3", "2/3", 0.6234]], "starting_structure": "a measured one from the Crystallography Open Database"}, "defect_in_r²SCAN+rVV10": {"supercell_vectors_Å": [[9.9, 0.0, 0.0], [4.95, 8.574, 0.0], [0.0, 0.0, 13.151]], "the_16_nearest_atoms_from_the_guest_by_charge_Å": {"+2": [["Se", 0.01, -1.9, 1.75], ["Se", 0.0, 1.91, -1.75], ["Se", -1.65, 0.99, 1.78], ["Se", 1.66, -0.98, -1.78], ["Se", -1.68, -0.99, -1.8], ["Se", 1.68, 0.99, 1.8], ["W", -1.66, -0.95, 3.4], ["W", 1.67, 0.96, -3.4], ["W", -1.66, 0.96, -3.41], ["W", 1.67, -0.95, 3.41], ["W", 0.01, 1.93, 3.42], ["W", 0.0, -1.92, -3.43], ["Se", -3.3, -1.9, 1.71], ["Se", -3.29, 1.91, -1.72], ["Se", 3.3, -1.9, 1.72], ["Se", 3.3, 1.91, -1.72]], "0": [["Se", -0.1, 0.36, -2.14], ["W", -1.77, -0.97, 1.31], ["W", 1.77, -0.98, 1.31], ["W", -0.01, 2.07, 1.31], ["Se", 0.0, 0.03, 2.9], ["Se", -1.67, -2.8, -0.45], ["Se", 1.65, -2.81, -0.45], ["Se", 3.27, 0.03, -0.45], ["Se", -3.3, 0.02, -0.45], ["Se", 1.62, 2.89, -0.44], ["Se", -1.64, 2.89, -0.44], ["W", -0.01, -3.74, 1.2], ["W", 3.28, 1.94, 1.2], ["W", -3.28, 1.93, 1.21], ["Se", 1.64, -2.88, 2.92], ["Se", -1.66, -2.87, 2.92]], "-1": [["Se", -0.01, 0.7, -2.07], ["W", -1.75, -0.97, 1.35], ["W", 1.75, -0.98, 1.35], ["W", 0.0, 2.04, 1.4], ["Se", 0.0, 0.01, 2.97], ["Se", -1.67, -2.81, -0.4], ["Se", 1.65, -2.82, -0.4], ["Se", 3.27, 0.02, -0.4], ["Se", -3.28, 0.02, -0.4], ["Se", 1.6, 2.89, -0.36], ["Se", -1.62, 2.88, -0.36], ["W", 0.0, -3.76, 1.26], ["W", -3.29, 1.93, 1.26], ["W", 3.29, 1.94, 1.26], ["Se", 1.63, -0.93, -4.02], ["Se", -1.64, -0.93, -4.02]]}}}, "notes": {"on all the methods": ["Charges from +3 to −3 were calculated, in a supercell of 54 atoms whose images lie 9.9 Å apart. There, at one mean-value k-point, away from Γ, VASP relaxed 106 defect structures with PBEsol, and then, with r²SCAN+rVV10, the best at each charge that the defect held. A relaxation stops, often at its first step in the second functional, once it is predicted to gain under 4 meV more in the first or 8 meV in the second (16 after its first step), and that gain is counted. One that runs out of steps may have up to 50 meV left. The size correction (after Kumagai and Oba) uses a static permittivity of 6.4 to 14.6 by axis. That correction takes the crystal as uniform, and served for the search's comparisons of sites, structures and spins in PBEsol and r²SCAN+rVV10, and for relaxation energies. For the formation energies and levels it was then replaced, in each functional and supercell, by a like correction for a Gaussian charge in a stack of dielectric slabs, one for each layer, with 0.7 Å of vacuum between them and the same overall permittivities. That includes a dipole across the nearest gap between layers, whose size was matched to the far atoms' potentials. None of the tests against measurements used the slabs. Of the structures in PBEsol, 60 began from random places, at charges of +3, +2, +1, 0 and −1, and 18 of these came to no usable end. Where PBEsol left other forms near the best there, the lowest few were relaxed in r²SCAN+rVV10 too. Last, nine in PBEsol began from the best structure of a nearby charge. That stage found no clearly lower state that is counted.", "Each layer's mean position in its plane was held, since in a supercell one defect can make whole layers slide, as it couldn't in a large crystal. That near the valence-band top, and at so high a charge, (+2/0) may not lie in the gap at all, given the error of the correction for the cell's size.", "Only its likeliest places and some random ones were calculated, so a lower one may have been missed.", "A guest that takes a host atom's site, and leaves that atom between the others, can count as this defect too, but the search often misses such forms. The values aren't compared with those of the two as separate defects, which may cost less.", "Only the nearest neighbours are listed, so longer bonds may be left out.", "Every value leaves out spin–orbit coupling, which in r²SCAN+rVV10 narrows the host's gap by 0.08 eV (7%).", "The host was relaxed with its symmetry kept. On a coarser k-mesh that both codes took, VASP's gap with the supercell's PAW files differs from our DFT code's in HSE06 by +0.019 eV (+1.3%), and in DD-RSH-CAM by +0.040 eV (+2.7%).", "DD-RSH-CAM's share of exact exchange comes from the electronic permittivity in r²SCAN, and wasn't made self-consistent. Fitted to the screening in the random-phase approximation on r²SCAN's bands, its inverse range is 1.36 Å⁻¹.", "The search can still miss a lower structure. In 91 settled defects of a random sample, twelve further random starting structures at each charge that they held lowered the least energy at some Fermi level by over 0.1 eV in 11, in r²SCAN's first supercell. The median of those falls was 0.4 eV (17% of the gap), and the largest 1.9 eV. Counting unstable charges too, 27 of 424 states fell by over 0.1 eV. This record's values include no such further random structures.", "To scale any error here, 0.1 eV is 6.7% of this crystal's gap in HSE06. The tests and other runs of ours that the methods' notes cite mostly used earlier builds of the programs."], "on r²SCAN+rVV10": ["Aligned by the mean electrostatic potential, HSE06's valence-band top lies 0.20 eV below r²SCAN+rVV10's, and its conduction-band bottom 0.18 eV above r²SCAN+rVV10's, whose gap is 1.12 eV with the supercell's settings. Unless it is said below, a deep level stays put while those edges move, so its depth changes by that edge's shift.", "With r²SCAN+rVV10, VASP also relaxed the states that are stable or nearly so in a larger supercell, of 114 atoms whose images lie 14.4 Å apart, and corrected them likewise. That changed their energies by −0.06 eV at +3, −0.03 eV at +2, −0.01 eV at +1, −0.07 eV at 0 and −0.07 eV at −1. In that cell they and the perfect crystal were last relaxed with four k-points in place of one, which by itself changed their energies by up to 0.02 eV, except that a state with a trapped or a widely spread carrier kept one, and takes that change from a state without it. The results include those changes, while the structures and the relaxation that follows a capture are the first cell's. Any other charge takes the change of the nearest one that was repeated. Counting from the valence-band top, the first cell alone gave (+2/0) at 0.22 eV; (0/−1) at 0.38 eV.", "The level (+2/0) takes more than one electron at once, but there the charge +1 lies 0.07 eV higher, so near that a negative U isn't shown. At a charge of 0 the hole has a wide orbital made of the band's own states, so that hole's energy is counted from the valence-band top, and moves with it from r²SCAN to HSE06.", "At a charge of −1, it has 1 Se at 2.18 Å and 3 W at 2.41 to 2.47 Å, and one Se atom has moved 1.5 Å away from it, and two Se have formed a bond of 2.52 Å. At a charge of 0, with one unpaired electron and 55% of the atoms' spin on one Se and one W, it has 1 Se at 2.17 Å and 3 W at 2.41 to 2.45 Å, and one Se atom has moved 1.4 Å away from it, and two Se have formed a bond of 2.62 Å. At a charge of +2, with one unpaired electron and 35% of the atoms' spin on one As, it has 6 Se at 2.58 to 2.65 Å.", "The following capture's numbers are only for information, and aren't settled, since a carrier has a wide orbital, which so small a cell confines. At a charge of 0 the defect can capture an electron from the conduction-band bottom, which frees 1.13 eV. The atoms then move, by 3.9 amu^½ Å in mass-weighted distance, and give 0.01 eV to phonons, so the emission peaks at 1.12 eV. They relax too little within the cell for the phonons' energy to be told from noise, but by a classical estimate the band is 0.05 eV wide at half its height at 300 K. The two states' parabolas cross 31.1 eV up, which is the classical barrier to capture without light. Any error in HSE06's gap passes into these energies.", "With the Fermi level at the valence-band top, the formation energy is 7.78 eV at a charge of −2 and 9.78 eV at −3. By these runs those charges are never stable, and in a larger cell the defect may not keep them.", "The size correction reaches 1.7 eV in the first supercell, so the energy at a charge of +3 is less sure.", "The chemical potentials rest on energies at 0 K in r²SCAN+rVV10, by our DFT code, of the elements, the host and any competing phases, each relaxed within its symmetry and searched for lower magnetic states in small cells. Those phases were picked from lists of known and predicted crystals by earlier calculations and learned potentials' estimates, so one may have been missed. Unmeasured cells that seem to be only the host with a little of the guest weren't counted."], "on HSE06": ["Our DFT code then relaxed the perfect cell and eight of the defect's structures in HSE06, on the same lattice but without dispersion forces. The perfect cell's atoms moved by up to 0.01 Å, which gained 0.03 eV, and the defect's structures were given the same moves beforehand. The valence-band top and the gap of 1.51 eV are HSE06's by our DFT code for the crystal's own cell, whose atoms were relaxed likewise, but on a k-mesh and with its symmetry kept. That widened the gap by 0.01 eV.", "A carrier that is widely spread in r²SCAN isn't shown to be localised in the hybrid. In so small a cell such a hole's exchange with itself and the size correction tend to make its level too deep, and it may really be shallow.", "At each structure's end our DFT code searched for a lower electronic state, with the net spin free. The atoms were held in that search, so it can miss a state that is lower only once they have moved. For the states that count it found none more than 0.03 eV lower.", "With r²SCAN+rVV10, VASP also relaxed the states that are stable or nearly so in a larger supercell, of 114 atoms whose images lie 14.4 Å apart, and corrected them likewise. That changed their energies by −0.06 eV at +3, −0.03 eV at +2, −0.01 eV at +1, −0.07 eV at 0 and −0.07 eV at −1. In that cell they and the perfect crystal were last relaxed with four k-points in place of one, which by itself changed their energies by up to 0.02 eV, except that a state with a trapped or a widely spread carrier kept one, and takes that change from a state without it. HSE06 wasn't run in that cell, and its energies at those charges are given the same changes. Any other charge takes the change of the nearest one that was repeated.", "As the Fermi level rises through the gap, the defect's charge goes from +2 to 0, then −1. (+2/0) lies 0.01 eV above the valence-band top and 1.50 eV below the conduction-band bottom. It takes more than one electron at once (negative U), and there the charge +1 lies 0.21 eV higher. (0/−1) lies 0.50 eV above the valence-band top and 1.02 eV below the conduction-band bottom.", "Counting from the valence-band top, the study from r²SCAN+rVV10's energies, in HSE06's gap of 1.50 eV on r²SCAN's structure, has (+2/0) at 0.20 eV; (0/−1) at 0.38 eV.", "At a charge of −1, it has 1 Se at 2.17 Å and 3 W at 2.42 to 2.48 Å, and one Se atom has moved 1.5 Å away from it, and two Se have formed a bond of 2.54 Å. At a charge of 0, with one unpaired electron and 44% of the atoms' spin on one Se, it has 1 Se at 2.17 Å and 3 W at 2.41 to 2.45 Å, and one Se atom has moved 1.4 Å away from it, and two Se have formed a bond of 2.63 Å. At a charge of +2, with one unpaired electron and 39% of the atoms' spin on one As, it has 6 Se at 2.57 to 2.70 Å.", "The defect's own relaxation in HSE06 gained 0.01 eV at +3, 0.04 eV at +2, 0.01 eV at +1, 0.01 eV at 0, 0.02 eV at −1, 0.01 eV at −2 and 0.02 eV at −3.", "The following capture's numbers are only for information, and aren't settled, since a carrier has a wide orbital, which so small a cell confines. At a charge of 0 the defect can capture an electron from the conduction-band bottom, which frees 1.02 eV. The atoms then move, by 3.8 amu^½ Å in mass-weighted distance, and give 0.02 eV to phonons, so the emission peaks at 1.00 eV. They relax too little within the cell for the phonons' energy to be told from noise, but by a classical estimate the band is 0.07 eV wide at half its height at 300 K. As it came, that energy is 39 meV, for a Huang–Rhys factor of 0.4, which is only for information. The two states' parabolas cross 15.3 eV up, which is the classical barrier to capture without light. Any error in HSE06's gap passes into these energies.", "The search can miss holes that are trapped on separate anions, and the hybrid was given a further start for them only where its notes say so, on one choice of atoms. So a state with several holes may lie lower than any here, by some tenths of an eV or more, which would move or add levels on the valence band's side."], "on DD-RSH-CAM": ["Our DFT code then relaxed the perfect cell and eight of the defect's structures in DD-RSH-CAM, on the same lattice but without dispersion forces. The perfect cell's atoms moved by up to 0.01 Å, which gained 0.02 eV, and the defect's structures were given the same moves beforehand. The valence-band top and the gap of 1.51 eV are DD-RSH-CAM's by our DFT code for the crystal's own cell, whose atoms were relaxed likewise, but on a k-mesh and with its symmetry kept. That widened the gap by 0.01 eV. DD-RSH-CAM's share of exact exchange falls from 100% at short range to 8% at long range, which is the inverse of the crystal's electronic permittivity, and is half way between at 0.4 Å. Where a band edge is made of d levels whose shell isn't full, DD-RSH-CAM's gap can be far too wide: by 1 to 3 eV in the monoxides from MnO to NiO (Liu et al., 2020, J. Phys.: Condens. Matter 32, 015502). In our tests it is 0.7 eV too wide in TiO₂, whose shell is empty, and in LiCoO₂, whose cobalt has no moment, it is 6.5 eV where HSE06 gives 4.2.", "A carrier that is widely spread in r²SCAN isn't shown to be localised in the hybrid. In so small a cell such a hole's exchange with itself and the size correction tend to make its level too deep, and it may really be shallow.", "At each structure's end our DFT code searched for a lower electronic state, with the net spin free. The atoms were held in that search, so it can miss a state that is lower only once they have moved. For the states that count it found none more than 0.03 eV lower.", "With r²SCAN+rVV10, VASP also relaxed the states that are stable or nearly so in a larger supercell, of 114 atoms whose images lie 14.4 Å apart, and corrected them likewise. That changed their energies by −0.06 eV at +3, −0.03 eV at +2, −0.01 eV at +1, −0.07 eV at 0 and −0.07 eV at −1. In that cell they and the perfect crystal were last relaxed with four k-points in place of one, which by itself changed their energies by up to 0.02 eV, except that a state with a trapped or a widely spread carrier kept one, and takes that change from a state without it. DD-RSH-CAM wasn't run in that cell, and its energies at those charges are given the same changes. Any other charge takes the change of the nearest one that was repeated.", "As the Fermi level rises through the gap, the defect's charge goes from +2 to 0, then −1. (+2/0) lies 0.09 eV above the valence-band top and 1.42 eV below the conduction-band bottom. It takes more than one electron at once (negative U), and there the charge +1 lies 0.18 eV higher. (0/−1) lies 0.53 eV above the valence-band top and 0.98 eV below the conduction-band bottom.", "Counting from the valence-band top, the study from r²SCAN+rVV10's energies, in HSE06's gap of 1.5 eV, has (+2/0) at 0.20 eV; (0/−1) at 0.38 eV. That puts (+2/0) 1.30 eV and (0/−1) 1.13 eV below HSE06's conduction-band bottom.", "At a charge of −1, it has 1 Se at 2.18 Å and 3 W at 2.42 to 2.48 Å, and one Se atom has moved 1.5 Å away from it, and two Se have formed a bond of 2.53 Å. At a charge of 0, with one unpaired electron and 42% of the atoms' spin on one Se, it has 1 Se at 2.17 Å and 3 W at 2.42 to 2.46 Å, and one Se atom has moved 1.4 Å away from it, and two Se have formed a bond of 2.63 Å. At a charge of +2, with one unpaired electron and 37% of the atoms' spin on one As, it has 6 Se at 2.58 to 2.68 Å.", "The defect's own relaxation in DD-RSH-CAM gained 0.01 eV at +3, 0.03 eV at +2, 0.00 eV at +1, 0.01 eV at 0, 0.01 eV at −1, 0.01 eV at −2 and 0.01 eV at −3.", "The following capture's numbers are only for information, and aren't settled, since a carrier has a wide orbital, which so small a cell confines. At a charge of 0 the defect can capture an electron from the conduction-band bottom, which frees 0.98 eV. The atoms then move, by 3.8 amu^½ Å in mass-weighted distance, and give 0.02 eV to phonons, so the emission peaks at 0.97 eV. They relax too little within the cell for the phonons' energy to be told from noise, but by a classical estimate the band is 0.07 eV wide at half its height at 300 K. As it came, that energy is 35 meV, for a Huang–Rhys factor of 0.5, which is only for information. The two states' parabolas cross 12.7 eV up, which is the classical barrier to capture without light. Any error in DD-RSH-CAM's gap passes into these energies.", "The search can miss holes that are trapped on separate anions, and the hybrid was given a further start for them only where its notes say so, on one choice of atoms. So a state with several holes may lie lower than any here, by some tenths of an eV or more, which would move or add levels on the valence band's side."]}, "run_times": ["HSE06 single point, with a search for lower states, in our DFT code (54 atoms): 301 s on 8 vCPUs (AMD EPYC).", "HSE06 relaxation, with a search for lower states, in our DFT code (54 atoms): 198 s on 8 vCPUs (AMD EPYC).", "HSE06 band edges of the host in our DFT code (6 atoms): 7 s on 16 vCPUs (AMD EPYC).", "HSE06 relaxation of the host's own cell in our DFT code (6 atoms): 26 s on 8 vCPUs (Intel Xeon).", "HSE06 band edges of the host in our DFT code (6 atoms): 41 s on 8 vCPUs (Intel Xeon).", "HSE06 relaxation, with a search for lower states, in our DFT code, 8 runs (55 atoms): 16 to 55 s each on one H200.", "DD-RSH-CAM single point, with a search for lower states, in our DFT code (54 atoms): 548 s on 8 vCPUs (AMD EPYC).", "DD-RSH-CAM relaxation, with a search for lower states, in our DFT code (54 atoms): 205 s on 8 vCPUs (AMD EPYC).", "DD-RSH-CAM band edges of the host in our DFT code (6 atoms): 7 s on 16 vCPUs (AMD EPYC).", "DD-RSH-CAM relaxation of the host's own cell in our DFT code (6 atoms): 17 s on 8 vCPUs (Intel Xeon).", "DD-RSH-CAM band edges of the host in our DFT code (6 atoms): 17 s on 8 vCPUs (AMD EPYC).", "DD-RSH-CAM relaxation, with a search for lower states, in our DFT code, 8 runs (55 atoms): 24 to 57 s each on one H200.", "HSE06 single point, with a search for lower states, in our DFT code (55 atoms): 10 s on one H200.", "DD-RSH-CAM single point, with a search for lower states, in our DFT code (55 atoms): 23 s on one H200.", "HSE06 single point of a reference in our DFT code (2 atoms): 73 s on 8 vCPUs (Intel Xeon).", "r²SCAN+rVV10 single point, with a search for lower states, in our DFT code, 4 runs (54 to 55 atoms): 68 to 213 s each on 8 vCPUs (AMD EPYC, Intel Xeon).", "r²SCAN+rVV10 single point of a reference in our DFT code (2 atoms): 7 s on 8 vCPUs (Intel Xeon)."]}